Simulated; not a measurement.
{"formula": "AlSb", "space_group": "F-43m", "property": "a dopant's or impurity's charge states, levels and formation energy", "of": {"defect": "B on Sb's site"}, "series": ["Guests on Sb's site in AlSb (F-43m)", "B on Sb's site in different crystals"], "results": {"r²SCAN+rVV10": {"method": {"name": "r²SCAN+rVV10 supercell at one k-point, searched from several starting structures in PBEsol, corrected for its size, and set against HSE06's band edges, with the energies of the states that are stable or nearly so from a larger supercell of 128 atoms at four k-points", "program": "VASP 6.6.1 for the supercells and the alignment of the band edges, and our DFT code for the host's permittivities, gap in HSE06 and competing phases, with our own scripts for the search, the relaxations and the size correction", "known_error": "As it's run here, against 16 measured levels of s and p elements on a site (12 in Si or Ge), this method was 0.09 eV off on average, or 7% of the gap (34% at worst), where guessing mid-gap is 31% off. That passed our mark. It gave no value for 2 more. The tests of the method as it's run here weren't blind: the calculation, and our rules for which values count, were refined after results on those cases had been seen, though nothing was fitted to them. Formation energies were checked only for 8 interstitial 3d metals in Si, and were 0.43 eV (16%) from measured ones on average, and mostly too low.", "formation_energies": "They are VASP's, all raised by 0.09 eV, which is our DFT code's difference from it on single points at a charge of −2, each with its own elements. That is because VASP's PAW files here are lighter."}, "values": {"host_band_gap_in_HSE06_eV": 1.76, "stable_charges": [0, -1, -2], "further_charges_may_be_stable": true, "transition_levels": [{"charges": "0/-1", "rests_on": "a hydrogen-like model with r²SCAN's band mass", "above_valence_band_eV": 0.06, "below_conduction_band_eV": 1.7, "kind": "shallow acceptor"}, {"charges": "-1/-2", "rests_on": "a hydrogen-like model with r²SCAN's band mass", "above_valence_band_eV": 0.22, "below_conduction_band_eV": 1.54, "kind": "shallow acceptor"}], "formation_energy_with_fermi_level_at_valence_band_top_eV": {"0": 3.2, "-1": 3.25, "-2": 3.48}, "formation_energy_with_fermi_level_in_mid_gap_eV": 1.72, "growth_for_these_energies": {"favours_the_defect": "most", "chemical_potentials_from_elements_at_0_K_eV": {"B": -0.1, "Sb": -0.48}, "in_equilibrium_with": ["elemental Al", "solid Al₂₃B₅₀ from the Materials Project"]}}, "bader_charges": {"method": "Bader's partition of r²SCAN+rVV10's density in our DFT code, on VASP's structures and spins, in units of e. They are usually much smaller than formal charges.", "by_the_cell's_charge": {"−2": {"guest": -2.85, "atom_that_it_replaces": -1.84, "nearest_neighbours": [{"element": "Al", "count": 4, "mean_charge": 1.82, "in_the_perfect_crystal": 1.84}]}}}, "second_code": {"method": "Our DFT code repeated the stable states in r²SCAN+rVV10 as single points on VASP's structures and spins, with its own PAW files and its own energies of the elements. It then searched each for a lower electronic state, with the spin free and the atoms held. The structures, the band edges, any change in a larger supercell and any hydrogen-like estimate are taken from the first calculation, so those aren't checked.", "formation_energy_from_the_elements_in_mid_gap": {"VASP_eV": 2.01, "dft_eV": 2.1, "difference_as_percent": 4.2}, "search_by_charge": {"−2": "It found no state more than 0.05 eV lower."}}}, "HSE06": {"method": {"name": "HSE06 supercell at one k-point, with the atoms relaxed from where r²SCAN+rVV10 left them after a search in PBEsol, and corrected for its size, with r²SCAN+rVV10's changes of energy in a larger supercell of 128 atoms at four k-points", "program": "Our DFT code, after the semilocal runs in VASP 6.6.1, with our own scripts for the search, the relaxations and the size correction", "known_error": "As it's run here, against 18 measured levels of s and p elements on a site (13 in Si or Ge), this method was 0.08 eV off on average, or 9% of the gap (36% at worst), and mostly too high, where guessing mid-gap is 32% off. That passed our mark. The tests of the method as it's run here weren't blind: the calculation, and our rules for which values count, were refined after results on those cases had been seen, though nothing was fitted to them."}, "values": {"host_band_gap_eV": 1.76, "stable_charges": [0, -1, -2], "further_charges_may_be_stable": true, "transition_levels": [{"charges": "0/-1", "rests_on": "a hydrogen-like model with r²SCAN's band mass", "above_valence_band_eV": 0.06, "below_conduction_band_eV": 1.7, "kind": "shallow acceptor"}, {"charges": "-1/-2", "rests_on": "a hydrogen-like model with r²SCAN's band mass", "above_valence_band_eV": 0.22, "below_conduction_band_eV": 1.54, "kind": "shallow acceptor"}]}}, "DD-RSH-CAM": {"method": {"name": "DD-RSH-CAM supercell at one k-point, with the atoms relaxed from where r²SCAN+rVV10 left them after a search in PBEsol, and corrected for its size, with r²SCAN+rVV10's changes of energy in a larger supercell of 128 atoms at four k-points", "program": "Our DFT code, after the semilocal runs in VASP 6.6.1, with our own scripts for the search, the relaxations and the size correction", "known_error": "As it's run here, against 16 measured levels of s and p elements on a site (13 in Si or Ge), this method was 0.10 eV off on average, or 10% of the gap (42% at worst), and mostly too high, where guessing mid-gap is 31% off. That passed our mark. It gave no value for 2 more. The tests of the method as it's run here weren't blind: the calculation, and our rules for which values count, were refined after results on those cases had been seen, though nothing was fitted to them."}, "values": {"host_band_gap_eV": 1.79, "stable_charges": [0, -1, -2], "further_charges_may_be_stable": true, "transition_levels": [{"charges": "0/-1", "rests_on": "a hydrogen-like model with r²SCAN's band mass", "above_valence_band_eV": 0.06, "below_conduction_band_eV": 1.74, "kind": "shallow acceptor"}, {"charges": "-1/-2", "rests_on": "a hydrogen-like model with r²SCAN's band mass", "above_valence_band_eV": 0.22, "below_conduction_band_eV": 1.57, "kind": "shallow acceptor"}]}}}, "agreement": "The functionals r²SCAN+rVV10, HSE06 and DD-RSH-CAM agree that this defect can turn negative (an acceptor level), and that it is stable at a charge of 0, −1 and −2. A level counts here however deep it is, and needn't dope the crystal. Further charges may be stable in each. Of the levels that can be compared, (0/−1) differs most: r²SCAN+rVV10, HSE06 and DD-RSH-CAM make it shallow by the same hydrogen-like model, and differ by under 1% of the gap. These results aren't independent: the hybrids start from r²SCAN+rVV10's structures and spins, or from each other's, and try no other charge, and r²SCAN+rVV10 takes HSE06's band edges.", "formation_energy_from_the_elements_in_mid_gap": {"about": "The guest comes from its element at 0 K, and any atom that it replaces returns to its own, so no compound limits their chemical potentials. The Fermi level is in the middle of HSE06's gap, and each method has its own lowest charge there. The elements have r²SCAN's structures and magnetic orders in each method, but for weak moments and moves worth under 0.05 eV, and any change that r²SCAN found in a larger supercell is added in each. Unless it's noted otherwise, the r²SCAN and rev-vdW-DF2 values are VASP's, shifted by our DFT code's difference from it on single points in r²SCAN. The HSE06 value comes from the same code and supercells as its levels, with no dispersion forces. The rev-vdW-DF2 value comes from single points in VASP on r²SCAN's structures and spins, at each charge within 0.5 eV of the lowest in r²SCAN. HSE06's and rev-vdW-DF2's formation energies haven't been checked against measurements.", "r²SCAN+rVV10": {"program": "VASP, shifted towards our DFT code", "charge": -2, "energy_eV": 2.1}, "HSE06": {"program": "our DFT code", "charge": -2, "energy_eV": 2.1, "by_charge_with_fermi_level_at_valence_band_top_eV": {"−2": 3.85}}, "rev-vdW-DF2": {"program": "VASP, shifted towards our DFT code", "charge": -2, "energy_eV": 1.53}, "agreement": {"on_the_sign": "they agree", "spread_eV": 0.57, "spread_as_percent_of_the_mean_size": 30}}, "explaining_quantities": {"about": "These are for the first supercell, and the charges that came out stable, except those whose energy is only an estimate. Each functional relaxes from the last one's structure, and stops once it's predicted to gain under 8 meV more (16 in r²SCAN, after its first step), so distances may be a few hundredths of an Å off its own minimum, or still the last one's. One k-point can split bonds that should be equal, by as much as 6% for a soft centre in a narrow gap, and so a splitting of that size doesn't show a real distortion. A guest's move off its site may be false too. Orbitals are Kohn–Sham ones at the supercell's one k-point, which misses the band edges, and count from that functional's own valence-band top with no correction for the cell's charge, so they aren't transition levels. The nearest atoms needn't all be bonded.", "host_band_edges_on_r²SCAN+rVV10's_structure_with_the_mean_potentials_aligned": {"r²SCAN+rVV10": {"valence_band_top_eV": 0.0, "conduction_band_bottom_eV": 1.42}, "HSE06": {"valence_band_top_eV": -0.26, "conduction_band_bottom_eV": 1.49}}, "host_static_permittivity_in_r²SCAN_principal_values": [11.5, 11.5, 11.5], "r²SCAN+rVV10": {"moments_and_shares": "within VASP's atomic spheres", "nearest_atoms_of_the_replaced_atom_Å": {"Al": [2.67, 2.67, 2.67, 2.67]}, "by_charge": {"-2": {"no_atom_moved_in_this_functional": true, "nearest_atoms_Å": {"Al": [2.13, 2.13, 2.14, 2.14]}, "guest_off_its_site_Å": 0.04, "largest_move_of_a_host_atom_Å": 0.55, "the_cell's_moment_μB": 0, "highest_filled_orbital": {"eV": 0.07, "percent_on_the_guest": 5}, "lowest_empty_orbital": {"eV": 1.78, "percent_on_the_guest": 1}}}}, "HSE06": {"moments_and_shares": "Hirshfeld's and Voronoi's, in our DFT code", "nearest_atoms_of_the_replaced_atom_Å": {"Al": [2.67, 2.67, 2.67, 2.67]}, "by_charge": {"-2": {"nearest_atoms_Å": {"Al": [2.13, 2.13, 2.14, 2.14]}, "guest_off_its_site_Å": 0.03, "largest_move_of_a_host_atom_Å": 0.55, "the_cell's_moment_μB": 0, "highest_filled_orbital": {"eV": 0.03, "percent_on_the_guest": 4}, "lowest_empty_orbital": {"eV": 2.13, "percent_on_the_guest": 1}}}}, "DD-RSH-CAM": {"moments_and_shares": "Hirshfeld's and Voronoi's, in our DFT code", "nearest_atoms_of_the_replaced_atom_Å": {"Al": [2.67, 2.67, 2.67, 2.67]}, "by_charge": {"-2": {"nearest_atoms_Å": {"Al": [2.13, 2.13, 2.14, 2.14]}, "guest_off_its_site_Å": 0.03, "largest_move_of_a_host_atom_Å": 0.55, "the_cell's_moment_μB": 0, "highest_filled_orbital": {"eV": 0.03, "percent_on_the_guest": 4}, "lowest_empty_orbital": {"eV": 2.16, "percent_on_the_guest": 1}}}}}, "structure": {"host": {"relaxed_in": "r²SCAN+rVV10", "relaxed_by": "our DFT code", "cell": {"a": 6.158}, "sites": [["Al", "4a", 0, 0, 0], ["Sb", "4c", 0.25, 0.25, 0.25]], "starting_structure": "a measured one from the Crystallography Open Database"}, "defect_in_r²SCAN+rVV10": {"supercell_vectors_Å": [[9.237, 0.0, -9.237], [0.0, 9.237, -9.237], [9.237, 9.237, 0.0]], "the_16_nearest_atoms_from_the_guest_by_charge_Å": {"-2": [["Al", 1.25, 1.19, -1.24], ["Al", -1.26, 1.19, 1.24], ["Al", 1.21, -1.28, 1.21], ["Al", -1.22, -1.27, -1.21], ["Sb", -0.08, 2.97, 3.0], ["Sb", 0.06, 2.97, -3.01], ["Sb", 2.99, -0.1, 2.99], ["Sb", 3.0, 2.97, -0.08], ["Sb", -3.02, 2.97, 0.06], ["Sb", -3.0, -0.09, -3.0], ["Sb", 3.01, 0.01, -3.02], ["Sb", 3.0, -3.04, 0.04], ["Sb", -3.03, 0.01, 3.02], ["Sb", -3.01, -3.04, -0.03], ["Sb", -0.04, -3.04, -3.01], ["Sb", 0.03, -3.04, 3.01]]}}}, "notes": {"on all the methods": ["Charges from 0 to −2 were calculated, in a supercell of 54 atoms whose images lie 13.1 Å apart. There, at one mean-value k-point, away from Γ, VASP relaxed 27 defect structures with PBEsol, and then, with r²SCAN+rVV10, the best at each charge that the defect held. A relaxation stops, often at its first step in the second functional, once it is predicted to gain under 4 meV more in the first or 8 meV in the second (16 after its first step), and that gain is counted. One that runs out of steps may have up to 50 meV left. The size correction (after Kumagai and Oba) uses a static permittivity of 11.5. Of the structures in PBEsol, 16 began from random distortions, at charges of 0 and −2, and twelve of these came to no usable end. Where PBEsol left other forms near the best there, the lowest few were relaxed in r²SCAN+rVV10 too. Last, one in PBEsol began from the best structure of a nearby charge. That stage found no clearly lower state that is counted.", "No run was made at a positive charge, since the search stops where PBEsol shows no level of the defect's own for more holes, so such a state isn't ruled out.", "Only the nearest neighbours are listed, so longer bonds may be left out.", "Every value leaves out spin–orbit coupling, which in r²SCAN+rVV10 narrows the host's gap by 0.21 eV (14%).", "The host was relaxed with its symmetry kept. On a coarser k-mesh that both codes took, VASP's gap with the supercell's PAW files differs from our DFT code's in HSE06 by +0.052 eV (+3.0%), and in DD-RSH-CAM by +0.204 eV (+11.4%). The conduction-band bottom is set by our DFT code's gap, so depths below it from VASP's cells would change by as much against VASP's own.", "DD-RSH-CAM's share of exact exchange comes from the electronic permittivity in r²SCAN, and wasn't made self-consistent. Fitted to the screening in the random-phase approximation on r²SCAN's bands, its inverse range is 1.14 Å⁻¹.", "The search can still miss a lower structure. In 91 settled defects of a random sample, twelve further random starting structures at each charge that they held lowered the least energy at some Fermi level by over 0.1 eV in 11, in r²SCAN's first supercell. The median of those falls was 0.4 eV (17% of the gap), and the largest 1.9 eV. Counting unstable charges too, 27 of 424 states fell by over 0.1 eV. This record's values include no such further random structures.", "To scale any error here, 0.1 eV is 5.7% of this crystal's gap in HSE06. The tests and other runs of ours that the methods' notes cite mostly used earlier builds of the programs."], "on r²SCAN+rVV10": ["Aligned by the mean electrostatic potential, HSE06's valence-band top lies 0.26 eV below r²SCAN+rVV10's, and its conduction-band bottom 0.07 eV above r²SCAN+rVV10's, whose gap is 1.42 eV with the supercell's settings. Unless it is said below, a deep level stays put while those edges move, so its depth changes by that edge's shift.", "With r²SCAN+rVV10, VASP also relaxed the states that are stable or nearly so in a larger supercell, of 128 atoms whose images lie 17.4 Å apart, and corrected them likewise. That changed their energies by −0.17 eV at −2. In that cell they and the perfect crystal were last relaxed with four k-points in place of one, which by itself changed their energies by up to 0.01 eV. The results include those changes, while the structures are the first cell's. Any other charge takes the change of the nearest one that was repeated. Counting from the valence-band top, the first cell alone gave (0/−1) shallow, about 0.055 eV from the valence-band top by a hydrogen-like model; (−1/−2) shallow, about 0.22 eV from the valence-band top by a hydrogen-like model. A still larger cell might move the formation energy by up to as much again, either way.", "The level (0/−1) is shallow: no deeper state of its hole was found by a search that began in PBEsol, and a hydrogen-like model with a calculated band mass of 0.54 free-electron masses binds it by roughly 0.055 eV. The level (−1/−2) is shallow: no deeper state of its hole was found by a search that began in PBEsol, and a hydrogen-like model with a calculated band mass of 0.54 free-electron masses binds it by roughly 0.22 eV.", "At a charge of −2, it has 4 Al at 2.13 Å, where Sb had 4 Al at 2.67 Å.", "At a charge of 0 it or the atoms near it can rearrange, but the best such structure that was found misses being stable by 0.48 eV where it comes nearest: it has 4 Al at 2.18 to 2.28 Å, where Sb had 4 Al at 2.67 Å, and lies 0.5 Å off the site, and one Sb atom has moved 1.1 Å towards the defect's site.", "With the Fermi level less than 0.02 eV below the conduction-band bottom its energy is below zero, so it would form until it had pushed the Fermi level back.", "The chemical potentials rest on energies at 0 K in r²SCAN+rVV10, by our DFT code, of the elements, the host and any competing phases, each relaxed within its symmetry and searched for lower magnetic states in small cells. Those phases were picked from lists of known and predicted crystals by earlier calculations and learned potentials' estimates, so one may have been missed. Unmeasured cells that seem to be only the host with a little of the guest weren't counted.", "The potentials depend on a compound of which our lists have no measured structure. If it isn't really so stable, the defect would usually cost less."], "on HSE06": ["Our DFT code then relaxed the perfect cell and three of the defect's structures in HSE06, on the same lattice but without dispersion forces. The perfect cell's atoms hardly moved. The valence-band top is the perfect cell's highest level, moved by HSE06's step from its k-point to the true top, and the gap of 1.8 eV is HSE06's by our DFT code.", "At each structure's end our DFT code searched for a lower electronic state, with the net spin free. The atoms were held in that search, so it can miss a state that is lower only once they have moved. For the states that count it found none more than 0.03 eV lower.", "With r²SCAN+rVV10, VASP also relaxed the states that are stable or nearly so in a larger supercell, of 128 atoms whose images lie 17.4 Å apart, and corrected them likewise. That changed their energies by −0.17 eV at −2. In that cell they and the perfect crystal were last relaxed with four k-points in place of one, which by itself changed their energies by up to 0.01 eV. HSE06 wasn't run in that cell, and its energies at those charges are given the same changes. Any other charge takes the change of the nearest one that was repeated.", "As the Fermi level rises through the gap, the defect's charge goes from 0 to −1, then −2. (0/−1) is shallow: no deeper state of its hole was found, and a hydrogen-like model with a calculated band mass of 0.54 free-electron masses binds it by roughly 0.055 eV. (−1/−2) is shallow: no deeper state of its hole was found, and a hydrogen-like model with a calculated band mass of 0.54 free-electron masses binds it by roughly 0.22 eV. No positive state was found to be stable in the gap.", "Counting from the valence-band top, the study from r²SCAN+rVV10's energies, in the same gap, has (0/−1) shallow, about 0.055 eV from the valence-band top by a hydrogen-like model; (−1/−2) shallow, about 0.22 eV from the valence-band top by a hydrogen-like model.", "At a charge of −2, it has 4 Al at 2.14 Å, where Sb had 4 Al at 2.67 Å.", "At a charge of 0 it can rearrange, but the best such structure that was found misses being stable by 0.61 eV where it comes nearest: it has 4 Al at 2.18 to 2.28 Å, where Sb had 4 Al at 2.67 Å, and lies 0.5 Å off the site, and one Sb atom has moved 1.1 Å towards the defect's site.", "In HSE06 some of the charge is in a band at a charge of −1, so that state is left out.", "The defect's own relaxation in HSE06 gained 0.02 eV at 0 and 0.01 eV at −2.", "These further numbers aren't settled. A state at a charge of −1 isn't counted, since some of the charge is in a band. If it is counted, then by HSE06's own states, at 0, −1 and −2, (−1/−2) lies 0.44 eV above the valence-band top. The energy of so spread a hole depends on the cell. At its one k-point, the perfect crystal's highest filled level lies 0.14 eV below the valence-band top, and the hole gains up to 0.08 eV by exchange with itself.", "A shallow level's depth isn't the hybrid's own, since the model takes the mass and permittivity that the study in r²SCAN used."], "on DD-RSH-CAM": ["Our DFT code then relaxed the perfect cell and three of the defect's structures in DD-RSH-CAM, on the same lattice but without dispersion forces. The perfect cell's atoms hardly moved. The valence-band top is the perfect cell's highest level, moved by DD-RSH-CAM's step from its k-point to the true top, and the gap of 1.8 eV is DD-RSH-CAM's by our DFT code. DD-RSH-CAM's share of exact exchange falls from 100% at short range to 10% at long range, which is the inverse of the crystal's electronic permittivity, and is half way between at 0.4 Å.", "At each structure's end our DFT code searched for a lower electronic state, with the net spin free. The atoms were held in that search, so it can miss a state that is lower only once they have moved. For the states that count it found none more than 0.03 eV lower.", "With r²SCAN+rVV10, VASP also relaxed the states that are stable or nearly so in a larger supercell, of 128 atoms whose images lie 17.4 Å apart, and corrected them likewise. That changed their energies by −0.17 eV at −2. In that cell they and the perfect crystal were last relaxed with four k-points in place of one, which by itself changed their energies by up to 0.01 eV. DD-RSH-CAM wasn't run in that cell, and its energies at those charges are given the same changes. Any other charge takes the change of the nearest one that was repeated.", "As the Fermi level rises through the gap, the defect's charge goes from 0 to −1, then −2. (0/−1) is shallow: no deeper state of its hole was found, and a hydrogen-like model with a calculated band mass of 0.54 free-electron masses binds it by roughly 0.055 eV. (−1/−2) is shallow: no deeper state of its hole was found, and a hydrogen-like model with a calculated band mass of 0.54 free-electron masses binds it by roughly 0.22 eV. No positive state was found to be stable in the gap.", "Counting from the valence-band top, the study from r²SCAN+rVV10's energies, in HSE06's gap of 1.8 eV, has (0/−1) shallow, about 0.055 eV from the valence-band top by a hydrogen-like model; (−1/−2) shallow, about 0.22 eV from the valence-band top by a hydrogen-like model.", "At a charge of −2, it has 4 Al at 2.14 Å, where Sb had 4 Al at 2.67 Å.", "At a charge of 0 it can rearrange, but the best such structure that was found misses being stable by 0.51 eV where it comes nearest: it has 4 Al at 2.18 to 2.28 Å, where Sb had 4 Al at 2.67 Å, and lies 0.5 Å off the site, and one Sb atom has moved 1.1 Å towards the defect's site.", "In DD-RSH-CAM some of the charge is in a band at a charge of −1, so that state is left out.", "The defect's own relaxation in DD-RSH-CAM gained 0.01 eV at 0 and 0.01 eV at −2.", "These further numbers aren't settled. A state at a charge of −1 isn't counted, since some of the charge is in a band. If it is counted, then by DD-RSH-CAM's own states, at 0, −1 and −2, (−1/−2) lies 0.52 eV above the valence-band top. The energy of so spread a hole depends on the cell. At its one k-point, the perfect crystal's highest filled level lies 0.14 eV below the valence-band top, and the hole gains up to 0.16 eV by exchange with itself.", "A shallow level's depth isn't the hybrid's own, since the model takes the mass and permittivity that the study in r²SCAN used."]}, "run_times": ["HSE06 single point, with a search for lower states, in our DFT code (54 atoms): 125 s on 8 vCPUs (AMD EPYC).", "HSE06 relaxation, with a search for lower states, in our DFT code (54 atoms): 87 s on 8 vCPUs (AMD EPYC).", "HSE06 band edges of the host in our DFT code (2 atoms): 5 s on 16 vCPUs (AMD EPYC).", "HSE06 relaxation, with a search for lower states, in our DFT code, 3 runs (54 atoms): 14 to 19 s each on one H200.", "DD-RSH-CAM single point, with a search for lower states, in our DFT code (54 atoms): 146 s on 8 vCPUs (AMD EPYC).", "DD-RSH-CAM relaxation, with a search for lower states, in our DFT code (54 atoms): 109 s on 8 vCPUs (AMD EPYC).", "DD-RSH-CAM band edges of the host in our DFT code (2 atoms): 6 s on 16 vCPUs (AMD EPYC).", "DD-RSH-CAM relaxation, with a search for lower states, in our DFT code, 3 runs (54 atoms): 16 to 18 s each on one H200.", "HSE06 single point of a reference in our DFT code, 2 runs (2 to 12 atoms): 18 s each on 8 vCPUs (AMD EPYC).", "r²SCAN+rVV10 single point, with a search for lower states, in our DFT code, 2 runs (54 atoms): 56 to 59 s each on 8 vCPUs (Intel Xeon).", "r²SCAN+rVV10 single point of a reference in our DFT code, 2 runs (2 to 12 atoms): 5 s each on 8 vCPUs (AMD EPYC, Intel Xeon)."]}